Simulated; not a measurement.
{"formula": "TiNiCu", "space_group": "I4mm", "property": "electric field gradients and quadrupole couplings", "method": {"name": "r²SCAN", "program": "our DFT code", "known_error": "In our tests on 74 crystals, 83 quadrupole couplings of various elements lay typically 10% from the measured ones, and within 25% four times in five, though small ones can be far off."}, "notes": ["The gradients are for atoms at rest. Vzz is the tensor's principal value of largest size. A coupling is the size of eQVzz/h, for the isotope's tabulated quadrupole moment Q (Stone, IAEA, INDC(NDS)-0833, 2021).", "The gradient at Ni is less sure than the known error says. In our repeats of gradients over 0.3 × 10²¹ V/m² that passed our other checks, our DFT code's and VASP's sizes differed by over a quarter at 17 of 48 sites of Ni and 12 of 44 of Ir, against 4% of all others."], "caution": "Some of these results are doubtful; see the notes after them.", "values": {"sites": {"Ti": {"Vzz_1e21_V_per_m2": 0.86, "asymmetry": 0.0, "isotope": "49Ti", "quadrupole_coupling_size_MHz": 5.12, "highest_NQR_line_MHz": 1.1}, "Ni": {"Vzz_1e21_V_per_m2": -2.52, "asymmetry": 0.0, "isotope": "61Ni", "quadrupole_coupling_size_MHz": 9.86, "highest_NQR_line_MHz": 4.93}, "Cu": {"Vzz_1e21_V_per_m2": -1.68, "asymmetry": 0.0, "Vzz_axis": "along c (along its bonds to Ni and Ti)", "isotope": "63Cu", "quadrupole_coupling_size_MHz": 8.93, "highest_NQR_line_MHz": 4.46}}}, "structure": {"cell": {"a": 3.102, "c": 7.871}, "sites": [["Ti", "2a", 0, 0, 0], ["Ni", "2a", 0, 0, 0.3427], ["Cu", "2a", 0, 0, 0.6754]], "relaxed_in": "r²SCAN", "starting_structure": "a calculated one from the Materials Project"}, "ground_state": {"method": "r²SCAN", "program": "our DFT code", "energy_above_hull_meV_per_atom": 0, "magnetic_order": "none"}, "notes_on_the_results": {"notes": ["By Löwdin's projections, Cu's d orbitals hold 9.66 electrons, and dxy + dx²−y² − (dxz + dyz)/2 − dz² is +0.03, with z along the axis of Vzz. These counts move charge from anions to cations, so they compare only between sites with like neighbours, and to about 0.03 electron. A positive imbalance makes Vzz more positive, but uneven p orbitals, which aren't counted, often outweigh it.", "At Ti and Ni, a coarser mesh of k-points may change the gradient by up to a quarter, or by 0.04 × 10²¹ V/m² where it is small."]}, "run_times": {"this_property": ["Our DFT code, r²SCAN single point with electric field gradients (3 atoms, 30,375 k-points): 34 s on 16 vCPUs (AMD EPYC).", "Our DFT code, r²SCAN single point with electric field gradients (3 atoms, 10,800 k-points): 41 s on 4 vCPUs (AMD EPYC).", "Our DFT code, r²SCAN single point (3 atoms, 5,400 k-points): 29 s on 4 vCPUs (AMD EPYC).", "Together these used 14 vCPU-minutes."]}}